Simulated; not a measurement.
{"formula": "Rb2CuF6", "space_group": "I4/mmm", "property": "relaxed structure and formation energy", "method": {"name": "r²SCAN", "program": "dft", "known_error": "On oxides and halides in our tests, it missed measured formation enthalpies by 0.07 eV per atom and volumes by 1% on average. Its competing phases and elements may have used any of our builds. Put on one zero, their energies agreed within 0.13 meV per atom in nine of ten, but about one magnetic run in fifty ended in another state."}, "notes": ["A learned potential took the relaxation's first steps, and DFT finished it. No distortion of lower symmetry was looked for, except any that an order of spins or orbitals brings, so the crystal may be unstable against one.", "The hull is built from a list of measured and predicted phases of these elements, in the same method. Most of those were relaxed by a learned potential and then loosely by DFT, which in a few left the potential's cell as it was.", "In our tests the cohesive energies of 22 transition metals missed by 0.4 eV per atom on average, and a compound carries its elements' errors in proportion.", "A label such as F1 counts that element's sites, in the structure's order.", "The formation energy is relative to bcc Rb, fcc Cu and F₂ molecules.", "Its gap is called direct or indirect in the zone of the magnetic cell, which is twice as large as the crystal's primitive cell and folds its bands.", "r²SCAN can choose the wrong magnetic order, or give one to a crystal that really has none."], "caution": "Some of these results are doubtful; see the notes after them.", "structure": {"cell": {"a": 6.08, "c": 8.117}, "sites": [["Rb", "4d", 0, 0.5, 0.25], ["Cu", "2a", 0, 0, 0], ["F", "4e", 0, 0, 0.2161], ["F", "8h", 0.216, 0.216, 0]], "relaxed_in": "r²SCAN", "before_relaxation": {"source": "a calculated one from the Materials Project", "space_group": "Fm-3m", "cell": {"a": 8.388}, "sites": [["Rb", "8c", 0.25, 0.25, 0.25], ["Cu", "4a", 0, 0, 0], ["F", "24e", 0.2179, 0, 0]]}}, "values": {"formation_energy_eV_per_atom": -2.212, "energy_above_hull_meV_per_atom": 0, "cohesive_energy_eV_per_atom": 3.4, "band_gap_eV": 0.37, "gap_is_direct": false, "least_direct_gap_eV": 0.41, "density_g_per_cm3": 3.86, "volume_Å3_per_atom": 16.67, "magnetic_order": "antiferromagnetic", "kind_of_order_is_decided_in_this_method": false, "net_moment_μB_per_formula_unit": 0.0, "dimensions_of_bonding": 3, "is_polar": false, "nearest_neighbours_Å": {"Cu–F": 1.75, "Rb–F": 2.97}, "neighbours": {"Rb": "12 F (8 at 2.97 and 4 at 3.05 Å) [RbF₁₂ cuboctahedron]", "Cu": "6 F (2 at 1.75 and 4 at 1.86 Å) [CuF₆ octahedron]", "F1": "1 Cu at 1.75 Å and 4 Rb at 3.05 Å", "F2": "1 Cu at 1.86 Å and 4 Rb at 2.97 Å"}, "shortest_distances_of_other_pairs_Å": {"Rb–Cu": 3.66}, "lowest_mixture_of_other_formulas": [{"formula": "Rb2CuF5", "space_group": "P4/mmm", "share_of_atoms": 0.889, "formation_energy_eV_per_atom": -2.444, "structure_is_from": "Alexandria"}, {"formula": "F2", "space_group": "C2/c", "share_of_atoms": 0.111, "formation_energy_eV_per_atom": -0.048, "structure_is_from": "the Materials Project"}], "energy_above_that_mixture_meV_per_atom": -34}, "notes_on_the_results": {"notes": ["The crystal's relaxation began in space group Fm-3m with 9 atoms in the primitive cell, and didn't keep that symmetry.", "Learned potentials relaxed some other structures of this formula and put them higher, and DFT didn't calculate them, so one may still be lower.", "The magnetic order is undecided, since the lowest states are too close to rank with confidence.", "The starting structure's symmetry leaves electrons in a partly filled degenerate level, so strains that split it were tried too, and led to this state.", "Without a U, the gap in r²SCAN of a compound with moments on an open d shell can be several times too narrow."]}, "run_times": {"relaxation_and_ground_state": ["The learned potential PET-MAD, first guess at the structure, which DFT may not use (9 atoms): 17 s on 4 vCPUs (AMD EPYC).", "r²SCAN single point, 15 runs: from 10 s (9 atoms, 4×4×4 k-mesh, spin-polarised) to 33 s (18 atoms, 108 k-points, spin-polarised, light settings) on 4 vCPUs (Intel Xeon), summing to 4.0 min.", "r²SCAN single point, 3 runs (spin-polarised): from 10 s (18 atoms, 96 k-points, light settings) to 29 s (36 atoms, 64 k-points, light settings) on 16 vCPUs (Intel Xeon), summing to 52 s.", "r²SCAN relaxation, 2 runs (9 atoms, 7×7×7 k-mesh, spin-polarised): 9 s (5 steps) and 14 s (10 steps) on 16 vCPUs.", "r²SCAN single point with band energies, 3 runs (18 atoms, 144 k-points, spin-polarised): from 6 s (bands at 8 k-points) to 21 s (bands at 35 k-points) on 16 vCPUs, summing to 41 s.", "Together these used 48 vCPU-minutes."]}}